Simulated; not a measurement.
{"series": "On α-AlF₃(01-12) at its fivefold site, one Al atom takes one acac after another", "what_changes": "their number", "about": "These values are gathered from the members' own records, and the series may have further members that aren't given here. A pair of members is compared in the methods that have both. The methods disagree on it if two put it in opposite orders, each by more than any stated margin, and it's otherwise too close to tell if one is within that margin. Signs are counted likewise. A percentage is null where the mean size is within the margin. Agreement between methods doesn't show that they're right.", "quantities": [{"quantity": "the energy to take up the last ligand from its acid, in eV", "methods_and_checks": ["A model of a step in thermal atomic layer etching. Materials and reagents are varied systematically, so this pair needn't be a known or workable etch. Each value is the energy of its equation's right side less the left, so a large positive one is a very unfavourable step. What isn't in square brackets is a gas. Each gas is the one written molecule, though some would condense or form dimers, as those of Al and Ga do strongly. Plane-wave PAW DFT, with no zero-point terms. Learned potentials proposed the structures, r²SCAN+rVV10 converged them, and any other method is a single point on those. RPBE has no dispersion term, so can put a state that dispersion binds, as it does a large adsorbed molecule, far too high. This sort missed our check against the temperatures at which chlorosilanes and TiCl₄ begin to etch fluoride powders, which tests only an order. Over 17 cases, the energy of an atom's whole removal from one flat face in r²SCAN+rVV10 put 28 of 38 like pairs (74%) in the measured order, where the mark was 75% and chance gives 50%. Those cases rest on seven slabs, and no other ligand or sort of surface was tested. With two or more ligands on the atom, one search alone can miss a far lower form. "], "members": [{"member": "1", "note": "[surface] + Hacac → [Al with 1 acac] + HF. acac is acetylacetonate.", "r²SCAN+rVV10": -1.24, "HSE06-D3(BJ)": -1.2, "rev-vdW-DF2": -1.02, "RPBE": -0.2, "ωB97M-V": -1.32}, {"member": "2", "note": "[Al with 1 acac] + Hacac → [Al with 2 acac] + HF. acac is acetylacetonate. By a learned potential, the surface with 2 acac on its Al atom and 2 F fewer is metastable by about 1.4 eV.", "r²SCAN+rVV10": 0.24, "HSE06-D3(BJ)": 0.41, "rev-vdW-DF2": 0.44, "RPBE": 1.91, "ωB97M-V": 0.08}, {"member": "3", "note": "[Al with 2 acac] + Hacac → [Al with 3 acac] + HF. With 3 acac, the Al atom has moved 2.3 Å from its site, and is already partly removed. acac is acetylacetonate. By a learned potential, the surface with 3 acac on its Al atom and 3 F fewer is metastable by about 2.1 eV. Its own record lists a doubt.", "r²SCAN+rVV10": 1.33, "HSE06-D3(BJ)": 1.16, "rev-vdW-DF2": 1.18, "RPBE": 1.46, "ωB97M-V": 1.23}], "agreement": {"margin": 0.03, "all methods but RPBE": {"on_each_member's_sign": {"agree": 3, "disagree": 0}, "on_each_pair's_order": {"agree": 3, "disagree": 0}}, "all methods": {"on_each_member's_sign": {"agree": 3, "disagree": 0}, "on_each_pair's_order": {"agree": 2, "disagree": 1}}, "HSE06-D3(BJ) against r²SCAN+rVV10": {"on_each_member's_sign": {"agree": 3, "disagree": 0}, "on_each_pair's_order": {"agree": 3, "disagree": 0}, "mean_difference": 0.0133, "mean_absolute_difference_as_percent_of_the_mean_size": 13.5, "mean_absolute_difference_in_changes_between_members_as_percent_of_their_mean_size": 13.2}, "rev-vdW-DF2 against r²SCAN+rVV10": {"on_each_member's_sign": {"agree": 3, "disagree": 0}, "on_each_pair's_order": {"agree": 3, "disagree": 0}, "mean_difference": 0.09, "mean_absolute_difference_as_percent_of_the_mean_size": 20.3, "mean_absolute_difference_in_changes_between_members_as_percent_of_their_mean_size": 14.4}, "ωB97M-V against r²SCAN+rVV10": {"on_each_member's_sign": {"agree": 3, "disagree": 0}, "on_each_pair's_order": {"agree": 3, "disagree": 0}, "mean_difference": -0.113, "mean_absolute_difference_as_percent_of_the_mean_size": 12.1, "mean_absolute_difference_in_changes_between_members_as_percent_of_their_mean_size": 3.1}, "RPBE against r²SCAN+rVV10": {"on_each_member's_sign": {"agree": 3, "disagree": 0}, "on_each_pair's_order": {"agree": 2, "disagree": 1}, "mean_difference": 0.947, "mean_absolute_difference_as_percent_of_the_mean_size": 101.1, "mean_absolute_difference_in_changes_between_members_as_percent_of_their_mean_size": 59.9}}}, {"quantity": "the energy for the atom to leave with its ligands, in eV", "methods_and_checks": ["A model of a step in thermal atomic layer etching. Materials and reagents are varied systematically, so this pair needn't be a known or workable etch. Each value is the energy of its equation's right side less the left, so a large positive one is a very unfavourable step. What isn't in square brackets is a gas. Each gas is the one written molecule, though some would condense or form dimers, as those of Al and Ga do strongly. Plane-wave PAW DFT, with no zero-point terms. Learned potentials proposed the structures, r²SCAN+rVV10 converged them, and any other method is a single point on those. RPBE has no dispersion term, so can put a state that dispersion binds, as it does a large adsorbed molecule, far too high. This sort missed our check against the temperatures at which chlorosilanes and TiCl₄ begin to etch fluoride powders, which tests only an order. Over 17 cases, the energy of an atom's whole removal from one flat face in r²SCAN+rVV10 put 28 of 38 like pairs (74%) in the measured order, where the mark was 75% and chance gives 50%. Those cases rest on seven slabs, and no other ligand or sort of surface was tested. With two or more ligands on the atom, one search alone can miss a far lower form. "], "members": [{"member": "1", "note": "[Al with 1 acac] → [vacancy] + AlF₂(acac). In r²SCAN+rVV10 the vacancy can heal by 0.7 eV.", "r²SCAN+rVV10": 5.73, "HSE06-D3(BJ)": 5.24, "rev-vdW-DF2": 4.74, "RPBE": 2.55, "ωB97M-V": 5.57}, {"member": "2", "note": "[Al with 2 acac] → [vacancy] + AlF(acac)₂. By a learned potential, the surface with 2 acac on its Al atom and 2 F fewer is metastable by about 1.4 eV. In r²SCAN+rVV10 the vacancy can heal by 0.7 eV.", "r²SCAN+rVV10": 5.58, "HSE06-D3(BJ)": 4.92, "rev-vdW-DF2": 4.48, "RPBE": 1.01, "ωB97M-V": 5.52}, {"member": "3", "note": "[Al with 3 acac] → [vacancy] + Al(acac)₃. With 3 acac, the Al atom has moved 2.3 Å from its site, and is already partly removed. By a learned potential, the surface with 3 acac on its Al atom and 3 F fewer is metastable by about 2.1 eV. In r²SCAN+rVV10 the vacancy can heal by 0.7 eV. Its own record lists a doubt.", "r²SCAN+rVV10": 4.14, "HSE06-D3(BJ)": 3.69, "rev-vdW-DF2": 3.26, "RPBE": -0.14, "ωB97M-V": 4.13}], "agreement": {"margin": 0.03, "all methods but RPBE": {"on_each_member's_sign": {"agree": 3, "disagree": 0}, "on_each_pair's_order": {"agree": 3, "disagree": 0}}, "all methods": {"on_each_member's_sign": {"agree": 2, "disagree": 1}, "on_each_pair's_order": {"agree": 3, "disagree": 0}}, "HSE06-D3(BJ) against r²SCAN+rVV10": {"on_each_member's_sign": {"agree": 3, "disagree": 0}, "on_each_pair's_order": {"agree": 3, "disagree": 0}, "mean_difference": -0.533, "mean_absolute_difference_as_percent_of_the_mean_size": 10.4, "mean_absolute_difference_in_changes_between_members_as_percent_of_their_mean_size": 13.2}, "rev-vdW-DF2 against r²SCAN+rVV10": {"on_each_member's_sign": {"agree": 3, "disagree": 0}, "on_each_pair's_order": {"agree": 3, "disagree": 0}, "mean_difference": -0.99, "mean_absolute_difference_as_percent_of_the_mean_size": 19.2, "mean_absolute_difference_in_changes_between_members_as_percent_of_their_mean_size": 13.8}, "ωB97M-V against r²SCAN+rVV10": {"on_each_member's_sign": {"agree": 3, "disagree": 0}, "on_each_pair's_order": {"agree": 3, "disagree": 0}, "mean_difference": -0.0767, "mean_absolute_difference_as_percent_of_the_mean_size": 1.5, "mean_absolute_difference_in_changes_between_members_as_percent_of_their_mean_size": 9.4}, "RPBE against r²SCAN+rVV10": {"on_each_member's_sign": {"agree": 2, "disagree": 1}, "on_each_pair's_order": {"agree": 3, "disagree": 0}, "mean_difference": -4.01, "mean_absolute_difference_as_percent_of_the_mean_size": 77.9, "mean_absolute_difference_in_changes_between_members_as_percent_of_their_mean_size": 87.4}}}, {"quantity": "the energy of the whole removal from this site, in eV", "methods_and_checks": ["A model of a step in thermal atomic layer etching. Materials and reagents are varied systematically, so this pair needn't be a known or workable etch. Each value is the energy of its equation's right side less the left, so a large positive one is a very unfavourable step. What isn't in square brackets is a gas. Each gas is the one written molecule, though some would condense or form dimers, as those of Al and Ga do strongly. Plane-wave PAW DFT, with no zero-point terms. Learned potentials proposed the structures, r²SCAN+rVV10 converged them, and any other method is a single point on those. RPBE has no dispersion term, so can put a state that dispersion binds, as it does a large adsorbed molecule, far too high. This sort missed our check against the temperatures at which chlorosilanes and TiCl₄ begin to etch fluoride powders, which tests only an order. Over 17 cases, the energy of an atom's whole removal from one flat face in r²SCAN+rVV10 put 28 of 38 like pairs (74%) in the measured order, where the mark was 75% and chance gives 50%. Those cases rest on seven slabs, and no other ligand or sort of surface was tested. With two or more ligands on the atom, one search alone can miss a far lower form. "], "members": [{"member": "1", "note": "[surface] + Hacac → [vacancy] + AlF₂(acac) + HF. In r²SCAN+rVV10 the vacancy can heal by 0.7 eV.", "r²SCAN+rVV10": 4.5, "HSE06-D3(BJ)": 4.04, "rev-vdW-DF2": 3.72, "RPBE": 2.35, "ωB97M-V": 4.25}, {"member": "2", "note": "[surface] + 2 Hacac → [vacancy] + AlF(acac)₂ + 2 HF. In r²SCAN+rVV10 the vacancy can heal by 0.7 eV.", "r²SCAN+rVV10": 4.58, "HSE06-D3(BJ)": 4.13, "rev-vdW-DF2": 3.89, "RPBE": 2.72, "ωB97M-V": 4.28}, {"member": "3", "note": "[surface] + 3 Hacac → [vacancy] + Al(acac)₃ + 3 HF. In r²SCAN+rVV10 the vacancy can heal by 0.7 eV. Its own record lists a doubt.", "r²SCAN+rVV10": 4.48, "HSE06-D3(BJ)": 4.06, "rev-vdW-DF2": 3.86, "RPBE": 3.03, "ωB97M-V": 4.12}], "agreement": {"margin": 0.03, "all methods but RPBE": {"on_each_member's_sign": {"agree": 3, "disagree": 0}, "on_each_pair's_order": {"agree": 0, "disagree": 1, "too_close_to_tell": 2}}, "all methods": {"on_each_member's_sign": {"agree": 3, "disagree": 0}, "on_each_pair's_order": {"agree": 0, "disagree": 2, "too_close_to_tell": 1}}, "HSE06-D3(BJ) against r²SCAN+rVV10": {"on_each_member's_sign": {"agree": 3, "disagree": 0}, "on_each_pair's_order": {"agree": 2, "disagree": 0, "too_close_to_tell": 1}, "mean_difference": -0.443, "mean_absolute_difference_as_percent_of_the_mean_size": 9.8, "mean_absolute_difference_in_changes_between_members_as_percent_of_their_mean_size": 40.0}, "rev-vdW-DF2 against r²SCAN+rVV10": {"on_each_member's_sign": {"agree": 3, "disagree": 0}, "on_each_pair's_order": {"agree": 1, "disagree": 0, "too_close_to_tell": 2}, "mean_difference": -0.697, "mean_absolute_difference_as_percent_of_the_mean_size": 15.4, "mean_absolute_difference_in_changes_between_members_as_percent_of_their_mean_size": 160.0}, "ωB97M-V against r²SCAN+rVV10": {"on_each_member's_sign": {"agree": 3, "disagree": 0}, "on_each_pair's_order": {"agree": 1, "disagree": 0, "too_close_to_tell": 2}, "mean_difference": -0.303, "mean_absolute_difference_as_percent_of_the_mean_size": 6.7, "mean_absolute_difference_in_changes_between_members_as_percent_of_their_mean_size": 110.0}, "RPBE against r²SCAN+rVV10": {"on_each_member's_sign": {"agree": 3, "disagree": 0}, "on_each_pair's_order": {"agree": 1, "disagree": 1, "too_close_to_tell": 1}, "mean_difference": -1.82, "mean_absolute_difference_as_percent_of_the_mean_size": 40.3, "mean_absolute_difference_in_changes_between_members_as_percent_of_their_mean_size": 700.0}}}, {"quantity": "the energy of the whole removal from the bulk crystal, in eV", "methods_and_checks": ["A model of a step in thermal atomic layer etching. Materials and reagents are varied systematically, so this pair needn't be a known or workable etch. Each value is the energy of its equation's right side less the left, so a large positive one is a very unfavourable step. What isn't in square brackets is a gas. Each gas is the one written molecule, though some would condense or form dimers, as those of Al and Ga do strongly. Plane-wave PAW DFT, with no zero-point terms. Learned potentials proposed the structures, r²SCAN+rVV10 converged them, and any other method is a single point on those. RPBE has no dispersion term, so can put a state that dispersion binds, as it does a large adsorbed molecule, far too high. This sort missed our check against the temperatures at which chlorosilanes and TiCl₄ begin to etch fluoride powders, which tests only an order. Over 17 cases, the energy of an atom's whole removal from one flat face in r²SCAN+rVV10 put 28 of 38 like pairs (74%) in the measured order, where the mark was 75% and chance gives 50%. Those cases rest on seven slabs, and no other ligand or sort of surface was tested. With two or more ligands on the atom, one search alone can miss a far lower form. "], "members": [{"member": "1", "note": "[Al's share of the crystal] + Hacac → AlF₂(acac) + HF.", "r²SCAN+rVV10": 2.24, "HSE06-D3(BJ)": 1.94, "rev-vdW-DF2": 1.79, "RPBE": 0.92, "ωB97M-V": 2.04}, {"member": "2", "note": "[Al's share of the crystal] + 2 Hacac → AlF(acac)₂ + 2 HF.", "r²SCAN+rVV10": 2.32, "HSE06-D3(BJ)": 2.04, "rev-vdW-DF2": 1.96, "RPBE": 1.3, "ωB97M-V": 2.07}, {"member": "3", "note": "[Al's share of the crystal] + 3 Hacac → Al(acac)₃ + 3 HF. Its own record lists a doubt.", "r²SCAN+rVV10": 2.22, "HSE06-D3(BJ)": 1.96, "rev-vdW-DF2": 1.93, "RPBE": 1.61, "ωB97M-V": 1.91}], "agreement": {"margin": 0.03, "all methods but RPBE": {"on_each_member's_sign": {"agree": 3, "disagree": 0}, "on_each_pair's_order": {"agree": 0, "disagree": 1, "too_close_to_tell": 2}}, "all methods": {"on_each_member's_sign": {"agree": 3, "disagree": 0}, "on_each_pair's_order": {"agree": 0, "disagree": 2, "too_close_to_tell": 1}}, "HSE06-D3(BJ) against r²SCAN+rVV10": {"on_each_member's_sign": {"agree": 3, "disagree": 0}, "on_each_pair's_order": {"agree": 2, "disagree": 0, "too_close_to_tell": 1}, "mean_difference": -0.28, "mean_absolute_difference_as_percent_of_the_mean_size": 12.4, "mean_absolute_difference_in_changes_between_members_as_percent_of_their_mean_size": 40.0}, "rev-vdW-DF2 against r²SCAN+rVV10": {"on_each_member's_sign": {"agree": 3, "disagree": 0}, "on_each_pair's_order": {"agree": 1, "disagree": 0, "too_close_to_tell": 2}, "mean_difference": -0.367, "mean_absolute_difference_as_percent_of_the_mean_size": 16.2, "mean_absolute_difference_in_changes_between_members_as_percent_of_their_mean_size": 160.0}, "ωB97M-V against r²SCAN+rVV10": {"on_each_member's_sign": {"agree": 3, "disagree": 0}, "on_each_pair's_order": {"agree": 1, "disagree": 0, "too_close_to_tell": 2}, "mean_difference": -0.253, "mean_absolute_difference_as_percent_of_the_mean_size": 11.2, "mean_absolute_difference_in_changes_between_members_as_percent_of_their_mean_size": 110.0}, "RPBE against r²SCAN+rVV10": {"on_each_member's_sign": {"agree": 3, "disagree": 0}, "on_each_pair's_order": {"agree": 1, "disagree": 1, "too_close_to_tell": 1}, "mean_difference": -0.983, "mean_absolute_difference_as_percent_of_the_mean_size": 43.5, "mean_absolute_difference_in_changes_between_members_as_percent_of_their_mean_size": 710.0}}}, {"quantity": "the energy to take up the last ligand from another reagent, in eV", "methods_and_checks": ["A model of a step in thermal atomic layer etching. Materials and reagents are varied systematically, so this pair needn't be a known or workable etch. Each value is the energy of its equation's right side less the left, so a large positive one is a very unfavourable step. What isn't in square brackets is a gas. Each gas is the one written molecule, though some would condense or form dimers, as those of Al and Ga do strongly. Plane-wave PAW DFT, with no zero-point terms. Learned potentials proposed the structures, r²SCAN+rVV10 converged them, and any other method is a single point on those. RPBE has no dispersion term, so can put a state that dispersion binds, as it does a large adsorbed molecule, far too high. This sort missed our check against the temperatures at which chlorosilanes and TiCl₄ begin to etch fluoride powders, which tests only an order. Over 17 cases, the energy of an atom's whole removal from one flat face in r²SCAN+rVV10 put 28 of 38 like pairs (74%) in the measured order, where the mark was 75% and chance gives 50%. Those cases rest on seven slabs, and no other ligand or sort of surface was tested. With two or more ligands on the atom, one search alone can miss a far lower form. "], "members": [{"member": "1", "note": "[surface] + Sn(acac)₂ → [Al with 1 acac] + SnF(acac).", "r²SCAN+rVV10": -1.46, "HSE06-D3(BJ)": -1.43, "rev-vdW-DF2": -1.29, "RPBE": -0.77, "ωB97M-V": -1.47}, {"member": "2", "note": "[Al with 1 acac] + Sn(acac)₂ → [Al with 2 acac] + SnF(acac). By a learned potential, the surface with 2 acac on its Al atom and 2 F fewer is metastable by about 1.4 eV.", "r²SCAN+rVV10": 0.01, "HSE06-D3(BJ)": 0.18, "rev-vdW-DF2": 0.18, "RPBE": 1.35, "ωB97M-V": -0.07}, {"member": "3", "note": "[Al with 2 acac] + Sn(acac)₂ → [Al with 3 acac] + SnF(acac). With 3 acac, the Al atom has moved 2.3 Å from its site, and is already partly removed. By a learned potential, the surface with 3 acac on its Al atom and 3 F fewer is metastable by about 2.1 eV. Its own record lists a doubt.", "r²SCAN+rVV10": 1.1, "HSE06-D3(BJ)": 0.93, "rev-vdW-DF2": 0.92, "RPBE": 0.89, "ωB97M-V": 1.08}], "agreement": {"margin": 0.03, "all methods but RPBE": {"on_each_member's_sign": {"agree": 2, "disagree": 1}, "on_each_pair's_order": {"agree": 3, "disagree": 0}}, "all methods": {"on_each_member's_sign": {"agree": 2, "disagree": 1}, "on_each_pair's_order": {"agree": 2, "disagree": 1}}, "HSE06-D3(BJ) against r²SCAN+rVV10": {"on_each_member's_sign": {"agree": 2, "disagree": 0, "too_close_to_tell": 1}, "on_each_pair's_order": {"agree": 3, "disagree": 0}, "mean_difference": 0.01, "mean_absolute_difference_as_percent_of_the_mean_size": 14.4, "mean_absolute_difference_in_changes_between_members_as_percent_of_their_mean_size": 13.3}, "rev-vdW-DF2 against r²SCAN+rVV10": {"on_each_member's_sign": {"agree": 2, "disagree": 0, "too_close_to_tell": 1}, "on_each_pair's_order": {"agree": 3, "disagree": 0}, "mean_difference": 0.0533, "mean_absolute_difference_as_percent_of_the_mean_size": 20.2, "mean_absolute_difference_in_changes_between_members_as_percent_of_their_mean_size": 13.7}, "ωB97M-V against r²SCAN+rVV10": {"on_each_member's_sign": {"agree": 2, "disagree": 0, "too_close_to_tell": 1}, "on_each_pair's_order": {"agree": 3, "disagree": 0}, "mean_difference": -0.0367, "mean_absolute_difference_as_percent_of_the_mean_size": 4.3, "mean_absolute_difference_in_changes_between_members_as_percent_of_their_mean_size": 2.7}, "RPBE against r²SCAN+rVV10": {"on_each_member's_sign": {"agree": 2, "disagree": 0, "too_close_to_tell": 1}, "on_each_pair's_order": {"agree": 2, "disagree": 1}, "mean_difference": 0.607, "mean_absolute_difference_as_percent_of_the_mean_size": 87.2, "mean_absolute_difference_in_changes_between_members_as_percent_of_their_mean_size": 60.5}}}, {"quantity": "the energy of the whole removal from this site by that reagent, in eV", "methods_and_checks": ["A model of a step in thermal atomic layer etching. Materials and reagents are varied systematically, so this pair needn't be a known or workable etch. Each value is the energy of its equation's right side less the left, so a large positive one is a very unfavourable step. What isn't in square brackets is a gas. Each gas is the one written molecule, though some would condense or form dimers, as those of Al and Ga do strongly. Plane-wave PAW DFT, with no zero-point terms. Learned potentials proposed the structures, r²SCAN+rVV10 converged them, and any other method is a single point on those. RPBE has no dispersion term, so can put a state that dispersion binds, as it does a large adsorbed molecule, far too high. This sort missed our check against the temperatures at which chlorosilanes and TiCl₄ begin to etch fluoride powders, which tests only an order. Over 17 cases, the energy of an atom's whole removal from one flat face in r²SCAN+rVV10 put 28 of 38 like pairs (74%) in the measured order, where the mark was 75% and chance gives 50%. Those cases rest on seven slabs, and no other ligand or sort of surface was tested. With two or more ligands on the atom, one search alone can miss a far lower form. "], "members": [{"member": "1", "note": "[surface] + Sn(acac)₂ → [vacancy] + AlF₂(acac) + SnF(acac). In r²SCAN+rVV10 the vacancy can heal by 0.7 eV.", "r²SCAN+rVV10": 4.27, "HSE06-D3(BJ)": 3.81, "rev-vdW-DF2": 3.46, "RPBE": 1.78, "ωB97M-V": 4.1}, {"member": "2", "note": "[surface] + 2 Sn(acac)₂ → [vacancy] + AlF(acac)₂ + 2 SnF(acac). In r²SCAN+rVV10 the vacancy can heal by 0.7 eV.", "r²SCAN+rVV10": 4.13, "HSE06-D3(BJ)": 3.67, "rev-vdW-DF2": 3.37, "RPBE": 1.59, "ωB97M-V": 3.99}, {"member": "3", "note": "[surface] + 3 Sn(acac)₂ → [vacancy] + Al(acac)₃ + 3 SnF(acac). In r²SCAN+rVV10 the vacancy can heal by 0.7 eV. Its own record lists a doubt.", "r²SCAN+rVV10": 3.79, "HSE06-D3(BJ)": 3.37, "rev-vdW-DF2": 3.07, "RPBE": 1.33, "ωB97M-V": 3.68}], "agreement": {"margin": 0.03, "all methods but RPBE": {"on_each_member's_sign": {"agree": 3, "disagree": 0}, "on_each_pair's_order": {"agree": 3, "disagree": 0}}, "all methods": {"on_each_member's_sign": {"agree": 3, "disagree": 0}, "on_each_pair's_order": {"agree": 3, "disagree": 0}}, "HSE06-D3(BJ) against r²SCAN+rVV10": {"on_each_member's_sign": {"agree": 3, "disagree": 0}, "on_each_pair's_order": {"agree": 3, "disagree": 0}, "mean_difference": -0.447, "mean_absolute_difference_as_percent_of_the_mean_size": 11.0, "mean_absolute_difference_in_changes_between_members_as_percent_of_their_mean_size": 8.3}, "rev-vdW-DF2 against r²SCAN+rVV10": {"on_each_member's_sign": {"agree": 3, "disagree": 0}, "on_each_pair's_order": {"agree": 3, "disagree": 0}, "mean_difference": -0.763, "mean_absolute_difference_as_percent_of_the_mean_size": 18.8, "mean_absolute_difference_in_changes_between_members_as_percent_of_their_mean_size": 18.7}, "ωB97M-V against r²SCAN+rVV10": {"on_each_member's_sign": {"agree": 3, "disagree": 0}, "on_each_pair's_order": {"agree": 3, "disagree": 0}, "mean_difference": -0.14, "mean_absolute_difference_as_percent_of_the_mean_size": 3.4, "mean_absolute_difference_in_changes_between_members_as_percent_of_their_mean_size": 12.5}, "RPBE against r²SCAN+rVV10": {"on_each_member's_sign": {"agree": 3, "disagree": 0}, "on_each_pair's_order": {"agree": 3, "disagree": 0}, "mean_difference": -2.5, "mean_absolute_difference_as_percent_of_the_mean_size": 61.4, "mean_absolute_difference_in_changes_between_members_as_percent_of_their_mean_size": 16.7}}}]}